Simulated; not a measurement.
{"formula": "RhMoO4", "space_group": "I4_1md", "property": "refractive index and optical absorption", "method": {"name": "r²SCAN+U by independent particles, moved to HSE06's gap, without excitons, local fields, phonons or spin–orbit coupling", "program": "dft", "known_error": "We have no test on magnets, and in our tests on 54 other crystals with direct gaps over 1.2 eV, it missed the refractive index measured below the gap by 3% on average."}, "notes": ["The onsets share the error of HSE06's gap. In our one test on a magnet of a 4d or 5d metal HSE06's gap was about 2 eV wider than the measured one, and in 44 magnetic insulators of 3d metals it missed by 0.7 eV on average.", "The remaining notes are on the crystal's structure and ground state.", "The gap in r²SCAN+U may be too narrow, but a U on Mo or W can also open a gap in a crystal that is really a metal.", "r²SCAN+U can choose the wrong magnetic order, or give one to a crystal that really has none.", "A U can give moments to a compound with one d electron that really has none, as it does the metal SrVO₃, and VO₂, whose ions really pair."], "caution": "Some of these results are doubtful; see the notes after them.", "structure": {"cell": {"a": 6.477, "c": 6.234}, "sites": [["Rh", "4a", 0, 0, 0], ["Mo", "4a", 0, 0, 0.4927], ["O", "8b", 0, 0.1921, 0.2537], ["O", "8b", 0, 0.1999, 0.7506]], "relaxed_in": "r²SCAN+U (U = 2.7 eV on Mo)", "starting_structure": "a calculated one from the Alexandria database"}, "values": {"refractive_index_at_long_wavelengths": 3.23, "electronic_permittivity": 10.4, "refractive_index_at_589_nm": 4.0, "refractive_index_at_589_nm_by_polarisation": {"across c": 3.82, "along c": 4.4}, "birefringence_at_long_wavelengths": 0.101, "birefringence_at_589_nm": 1.277, "abbe_number": null, "onset_of_direct_absorption_at_1_per_μm_eV": 1.6, "onset_above_band_gap_eV": 0.25, "onset_of_direct_absorption_at_10_per_μm_eV": 1.78, "direct_absorption_at_589_nm_per_μm": 30, "efficiency_of_an_ideal_solar_cell_0.5_μm_thick_by_direct_absorption_percent": 24.3}, "ground_state": {"method": "r²SCAN+U", "program": "dft", "energy_above_hull_meV_per_atom": 0, "magnetic_order": "antiferromagnetic"}, "notes_on_the_results": {"notes": ["Every transition is moved up by 0.94 eV, which makes the least direct gap 1.60 eV, as in HSE06. The band gap in HSE06 is 1.35 eV, and without phonons nothing is absorbed between the two.", "The transition across r²SCAN+U's least direct gap is weak: its Kane energy 2|p|²/m is 0.08 eV, as a mean over polarisations (0.11 across c and 0.03 along c). No transition at that point up to 3.0 eV higher has a mean Kane energy of 1 eV.", "Some polarisation reaches 1 per μm at 1.60 eV, and at 1.74 eV all of them do, a spread of 0.14 eV. By axis, it is first reached at 1.60 eV across c and 1.63 eV along c.", "Up to 9 eV, the mean ε₂, smoothed by 0.1 eV, has peaks of 11 at 2.2 eV and 7.7 at 7.4 eV.", "Light of 589 nm lies above the direct gap, so the index there is the real part of a complex one, which we haven't tested and which can change fast with the wavelength. The mean index doesn't rise from 656 nm to 486, where it is 4.17 and 3.41, so it has no Abbe number.", "Sunlight (AM1.5G) offers 34.6 mA/cm² above the band gap of 1.35 eV, of which a film 500 nm thick on a mirror, with no reflection at its front, absorbs 25.2 by direct transitions. With only the radiative loss of a perfect absorber with that gap, a film's efficiency would be 24.3%. That is as uncertain as the absorption near the edge.", "The shift exceeds the gap that it corrects, so the strength of the absorption near the edge is uncertain. Where that absorption is strong, the index is uncertain too, even at long wavelengths. In a magnet one shift for all transitions is crude, and those within an ion's own shell, which colour many such crystals, are missing.", "The order of its spins splits polarisations that the given structure makes alike, so the spread of the onsets is unsure, and the birefringence may owe something to that order.", "HSE06 can hold up moments and open a false gap in a compound of a 4d or 5d metal that is really a metal, as many ruthenates and molybdates are."]}, "run_times": {"this_property": ["HSE06 single point with band energies (24 atoms, 30 k-points, bands at 7 k-points, spin-polarised): 57 s on 16 vCPUs (AMD EPYC).", "r²SCAN+U single point with independent-particle optics (24 atoms, 384 k-points, 192-point k-mesh for the optics, 212 bands, k·p interpolation between the k-points, spin-polarised): 2.9 min on 16 vCPUs (AMD EPYC).", "r²SCAN+U single point with independent-particle optics (24 atoms, 384 k-points, 1 k-point for the optics, 70 empty bands, spin-polarised): 4.1 min on 16 vCPUs (AMD EPYC).", "Together these used 2.1 vCPU-hours."]}}